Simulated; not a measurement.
{"formula": "ZnGa4As4S", "space_group": "R3m", "property": "second-order optical susceptibility", "method": {"name": "r²SCAN perturbation theory to third order, for the electrons at low frequency with the ions held", "program": "The DFT code, with our own scripts for the figures over directions", "known_error": "In our tests on CdTe, ZnGeP₂, GaAs and ZnO, whose gaps in r²SCAN are under 1.5 eV, the largest entries were 1.2, 1.2, 1.35 and 3.2 times those measured with infrared light (ZnO's by Zu et al., arXiv:2304.14532), and a smaller entry was far rougher."}, "notes": ["The response has local fields but no excitons, and keeps r²SCAN's own gap, which is about 1.0 eV on its k-mesh, though a mesh can miss the band edges.", "d is half of χ⁽²⁾, in Voigt's notation with x along a and z along c. Symmetry, and Kleinman's at low frequency, gives the entries that aren't listed, and all change sign in the inverted crystal.", "A powder's d is Kurtz and Perry's root mean square over orientations, which ignores phase matching. The largest d is a size, without its sign."], "values": {"powder_d_pm_per_V": 66.5, "largest_d_with_pump_and_harmonic_polarised_alike_pm_per_V": 91.0, "light_polarised_for_that_d": "along c", "d_pm_per_V": {"d33": -91.0, "d22": 69.4, "d31": 39.8}, "refractive_indices_for_light_polarised": {"across c": 3.206, "along c": 3.111}, "miller_ratio_pm_per_V": 0.089}, "structure": {"cell": {"a": 3.977, "c": 48.6}, "sites": [["Zn", "3a", 0, 0, 0], ["Ga", "3a", 0, 0, 0.1994], ["Ga", "3a", 0, 0, 0.3978], ["Ga", "3a", 0, 0, 0.6003], ["Ga", "3a", 0, 0, 0.7985], ["As", "3a", 0, 0, 0.1486], ["As", "3a", 0, 0, 0.5496], ["As", "3a", 0, 0, 0.7477], ["As", "3a", 0, 0, 0.9505], ["S", "3a", 0, 0, 0.3501]], "relaxed_in": "r²SCAN", "starting_structure": "a calculated one, made by putting other elements into a structure from the Materials Project or the Crystallography Open Database and relaxing it with the learned potential PET-OMat"}, "ground_state": {"method": "r²SCAN", "program": "dft", "energy_above_hull_meV_per_atom": 22, "magnetic_order": "none"}, "notes_on_the_results": {"notes": ["Miller's ratio is the powder's d over the cube of the mean linear susceptibility. The run bounds its own numerical error at 0.08 pm/V in an entry of d.", "The remaining notes are on the crystal's structure and ground state.", "At its size, the gap in r²SCAN is typically 20 to 40% too narrow, by our tests, and can be under half the real one."]}, "run_times": {"this_property": ["r²SCAN DFPT Raman tensors and χ⁽²⁾ with their ground state (10 atoms, 49 k-points, 1,323-point k-mesh for the density and further k-points of its own for the field's response): 16 min on 16 vCPUs (AMD EPYC)."]}}